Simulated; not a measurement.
{"formula": "Ag2InGaS4", "space_group": "I-4", "property": "surface energy and band edges", "of": {"face": "(1 0 1)", "terminations": ["S, with In at 0.48 Å beneath it as cut", "Ag, with S at 0.75 Å and Ag at 1.28 Å beneath it as cut"]}, "method": {"name": "r²SCAN on a slab, with HSE06 for the band edges that are marked so", "program": "dft", "known_error": "In our tests on ten faces, ionisation energies were on average 0.4 eV off in HSE06 and 0.8 in r²SCAN, and up to 1.1 and 1.7 too low (MgO), and seven faces' affinities 0.3 and 0.4 eV off on average, and up to 0.9 and 1.2; the surface energy is untested."}, "notes": ["The cut breaks 8.4 Ag–S (2.55 to 2.57 Å) and 2.8 In–S (2.48 Å) bonds per nm², for the two new faces together.", "The slab's two sides differ, so its energy and stress are their means, and any pair of numbers is in the order of the terminations.", "The slab is bare and stoichiometric. A learned potential (PET-OMat) chose its cut and starting positions, from which r²SCAN relaxed it, with its middle held. A reconstruction may have been missed.", "The remaining notes are on the crystal's structure and ground state.", "r²SCAN puts Cu's and Ag's filled d levels too high, so such a compound's gap is typically 0.6 to 1.1 eV too narrow, and can close."], "caution": "Some of these results are doubtful; see the notes after them.", "structure": {"cell": {"a": 5.823, "c": 10.873}, "sites": [["Ag", "2a", 0, 0, 0], ["Ag", "2c", 0, 0.5, 0.25], ["In", "2b", 0, 0, 0.5], ["Ga", "2d", 0, 0.5, 0.75], ["S", "8g", 0.2244, 0.2653, 0.6316]], "relaxed_in": "r²SCAN", "starting_structure": "a calculated one from the Materials Project", "slab": {"atoms": 32, "thickness_A": 20.5, "surface_cell": {"a": 5.82, "b": 6.82, "gamma": 115.3}}}, "values": {"mean_surface_energy_J_per_m2": 0.45, "ionisation_energy_eV": [6.02, 5.79], "electron_affinity_eV": [4.86, 4.62], "ionisation_energy_hse06_eV": [6.48, 6.24], "electron_affinity_hse06_eV": [4.65, 4.4], "mean_tensile_surface_stress_averaged_over_directions_N_per_m": -0.1, "outer_atoms_move_out_from_slab_middle_A": [{"S": -0.03}, {"Ag": -0.89}]}, "ground_state": {"method": "r²SCAN", "program": "dft", "energy_above_hull_meV_per_atom": 0, "magnetic_order": "none"}, "notes_on_the_results": {"notes": ["Relaxing moves Ag atoms by up to 1.1 Å, so the values are of a face that has rearranged, and may no longer end as it was cut.", "Another cut of this face gives 0.43 J/m², as the mean of its two sides."]}, "run_times": {"this_property": ["The learned potential PET-OMat, first guess at the structure, which DFT may not use (8 atoms): 8 s on 4 vCPUs (Intel Xeon).", "The learned potential PET-OMat, screening and relaxations of candidate slabs, 3 runs (at most 128 atoms): from 1.7 min (1 face) to 3.8 min (14 faces) on 16 vCPUs, summing to 7.3 min.", "r²SCAN single point, 13 runs: from 14 s (48 atoms, 3 k-points, cell with vacuum) to 15 min (144 atoms, 20 k-points, cell with vacuum) on 16 vCPUs, summing to 24 min.", "r²SCAN single point, 10 runs: from 7 s (8 atoms, 54 k-points) to 57 s (24 atoms, 12 k-points, cell with vacuum) on 4 vCPUs, summing to 4.0 min.", "r²SCAN relaxation in a fixed cell, 2 runs (24 atoms, 9 k-points, cell with vacuum, 4 steps): 22 to 33 s each on 4 vCPUs (AMD EPYC 9R45).", "r²SCAN relaxation in a fixed cell, 6 runs (cell with vacuum): from 23 s (24 atoms, 9 k-points, 6 steps) to 76 s (72 atoms, 6 k-points, 6 steps) on 16 vCPUs (AMD EPYC), summing to 3.8 min.", "r²SCAN single point with band energies, 4 runs (cell with vacuum): from 39 s (32 atoms, 12 k-points, bands at 29 k-points) to 2.9 min (72 atoms, 8 k-points, bands at 22 k-points) on 16 vCPUs (AMD EPYC), summing to 5.5 min.", "r²SCAN single point with band energies, 2 runs (8 atoms, bands at 1 k-point): 6 s (4×4×4 k-mesh) and 7 s (75 k-points) on 4 vCPUs (AMD EPYC).", "HSE06 single point (8 atoms, 75 k-points): 20 s on 16 vCPUs (Intel Xeon).", "HSE06 single point, 4 runs (cell with vacuum): from 2.3 min (24 atoms, 4 k-points) to 9.6 min (48 atoms, 3 k-points) on 16 vCPUs (AMD EPYC), summing to 20 min.", "Together these used 17 vCPU-hours.", "These runs were for 5 cuts of its faces together."]}}